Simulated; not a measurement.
{"material": "amorphous SiO₂/largely crystalline HfO₂ with an oxide layer of 75% Sr and 25% Pr", "family": "dipole layers between amorphous silica and largely crystalline hafnia", "design": {"dopant": "Sr", "codopant": "Pr", "share": 25}, "added_cations_1e14_per_cm2": {"Pr": 1.81, "Sr": 5.44}, "method": "Learned potentials made this structure. NEP89 quenched the two films, and PET-MAD relaxed them, and then, with every mass set to 25 u, melted the middle of the stack at 5000 K, held it at 3200 K for 4.5 ps, cooled it to 1400 K in 9 ps and then to 100 K, and relaxed it. r²SCAN in our DFT code at 500 eV (PAW, Γ point, dipole correction) then relaxed it for up to 12 steps, towards 0.12 eV/Å. Atoms tagged 0 stayed where the potentials put them, and those tagged 2 moved as one body. The undoped stacks' and crystalline oxides' values were calculated beforehand in our DFT code, with the same PAW files. A threshold shift is the vacuum step of a blank, which is the same stack with a layer of HfO₂, less this stack's. The learned potential is poor for open 4f shells, so it melted La in place of Pr, and only the DFT relaxation tells the two apart. There Pr is trivalent, with its 4f electrons held in the core, so their levels are left out of the gap.", "check_against_measurements": "This method missed its check: for six elements, differences between mean shifts were 0.32 V off, where 0.25 was allowed and predicting no change gives 0.44. That supports a large change's direction, and not its size. The other quantities are unchecked. No measured shift was compared for Pr. Measured with Sr alone, in other stacks: the most negative of five caps of unknown dose (Kirsch et al., Applied Physics Letters, 2008), whose shifts were 0.25 to 0.6 V in size (Sivasubramani et al., VLSI Symposium 2007).", "limits": "There is no silicon channel, gate metal or fixed charge, and the layer was put at the interface by hand. The potentials have no explicit long-range electrostatics. PET-MAD's energies favour large dipoles more than r²SCAN's do, so it probably exaggerates differences between layers. The slab's free faces can set its gap. The melt's height is fixed by an assumed volume for each oxide, which the added thickness mostly repeats.", "note": "This is one small glass. Its step scatters from glass to glass by 0.6 to 1.2 V, depending on the layer, so only the mean of many is a prediction. A state's shares are as our DFT code divides it among the atoms, and another division would give other shares.", "caution": "Some of these results are doubtful; see the notes after them.", "zero_of_the_shifts": "The blank only adds HfO₂ to HfO₂, which should shift nothing, yet its vacuum step lies 0.26 ± 0.05 V from that of the stack with no layer, for an unknown cause. So the zero of these shifts is unsure by about that much, and those from the blank were mostly more negative than the measured ones.", "threshold_shift_of_all_cells_V": {"mean": -0.888, "standard_error": 0.077, "cells": 127, "mean_from_the_stack_with_no_layer": -0.621}, "r2SCAN": {"vacuum_step_hafnia_less_silica_eV": -1.527, "slab_gap_eV": 3.17, "highest_filled_state_shares": {"O": 0.94, "Si": 0.01, "Hf": 0.03, "Pr": 0.0, "Sr": 0.02}, "lowest_empty_state_shares": {"O": 0.46, "Si": 0.0, "Hf": 0.53, "Pr": 0.0, "Sr": 0.0}, "threshold_shift_V": 0.099, "largest_force_left_eV_per_angstrom": 0.088, "dopants": {"Pr": {"effective_coordination_number": 4.76, "oxygen_bond_angstrom": 2.368, "share_of_its_oxygens_on_Si": 0.2, "share_of_its_oxygens_on_Hf": 0.9}, "Sr": {"effective_coordination_number": 5.55, "oxygen_bond_angstrom": 2.562, "share_of_its_oxygens_on_Si": 0.46, "share_of_its_oxygens_on_Hf": 0.62}}, "Si_O_Si_bridges": 44, "oxygens_on_one_Si": 8, "O_O_bonds": 0}, "structure_from_the_learned_potentials": {"cell_angstrom": [10.5, 10.5, 29.0], "elements": "O Si Si Si O O O Si O O O Si Si O Si O Si Si Si O Si O O Si O O O Si Si O O O O O Si O O Si O O Si O O O O Si O O Si O O O O Si O Si O O O Si Si O O Si O O O O O O O O O O O O O O O Hf O O O Hf O O O Hf O O Hf O Hf O O O O Hf O O O Hf O O Hf O O Hf Hf Hf O O O Hf O Hf O O O O O Hf Hf Hf Hf O O O Hf Hf O O Hf O O O Hf Hf Hf O Hf O O O Pr O O O Sr O Sr Sr Pr O Sr Sr O O O O Sr", "tags": "00111100000110111001000110100110001110100111110011010100111110001101111012212111111212121221211121122221122121122121221212122111122212221121222111111111111111111", "positions_angstrom": [[3.377, 3.662, 5.817], [4.443, 4.417, 6.801], [7.201, 6.663, 8.949], [0.388, 1.726, 13.02], [6.202, 8.252, 12.841], [10.057, 8.162, 14.565], [4.053, 10.207, 8.265], [3.452, 9.07, 7.262], [10.32, 10.194, 5.63], [0.429, 7.787, 6.914], [9.6, 4.135, 7.128], [0.462, 9.34, 13.853], [4.39, 10.212, 9.86], [0.727, 4.237, 5.173], [6.542, 4.698, 11.315], [3.017, 0.212, 10.542], [0.612, 7.764, 11.354], [1.226, 7.245, 8.262], [0.24, 4.218, 8.247], [2.865, 4.797, 13.209], [5.361, 7.169, 6.745], [0.87, 9.965, 8.085], [9.397, 2.346, 5.139], [8.65, 8.979, 10.355], [0.776, 1.397, 9.856], [4.699, 8.564, 6.358], [6.524, 1.303, 12.504], [9.644, 3.925, 5.541], [10.428, 0.563, 8.76], [9.517, 8.141, 11.447], [9.353, 10.163, 9.508], [4.219, 6.012, 6.678], [7.773, 5.666, 7.772], [6.551, 6.678, 5.753], [2.144, 1.52, 10.705], [5.482, 3.682, 10.556], [10.019, 3.729, 9.624], [0.819, 9.331, 6.585], [1.842, 1.684, 12.295], [2.749, 7.837, 8.1], [1.814, 3.294, 6.02], [8.22, 7.859, 9.272], [8.073, 4.136, 11.404], [1.212, 8.774, 12.485], [1.511, 9.877, 14.949], [2.846, 5.887, 12.043], [6.019, 4.172, 6.408], [0.948, 5.666, 8.358], [6.918, 0.868, 10.994], [5.6, 0.772, 10.041], [9.992, 1.498, 7.507], [3.428, 5.351, 10.595], [1.41, 1.772, 5.609], [4.016, 3.999, 9.922], [2.364, 9.515, 6.134], [7.235, 5.285, 6.263], [1.267, 6.335, 11.799], [3.009, 2.815, 10.342], [0.85, 7.847, 9.743], [9.031, 3.039, 10.726], [4.7, 8.5, 12.262], [4.112, 3.984, 8.325], [5.928, 7.349, 8.273], [10.37, 1.303, 5.925], [4.223, 9.715, 13.222], [8.015, 1.862, 10.24], [1.483, 3.366, 7.617], [7.512, 9.847, 11.097], [4.701, 8.832, 10.644], [6.715, 5.973, 10.32], [3.771, 7.162, 12.491], [8.346, 4.826, 5.146], [7.503, 6.852, 17.061], [3.376, 5.363, 22.043], [10.375, 0.112, 22.04], [10.352, 0.861, 18.282], [6.875, 7.891, 21.853], [8.538, 5.428, 15.243], [6.415, 2.137, 18.03], [3.17, 7.416, 19.005], [9.103, 3.816, 19.452], [5.312, 3.79, 20.318], [10.417, 5.835, 17.366], [10.376, 3.889, 23.429], [6.019, 3.728, 15.744], [8.624, 2.596, 23.8], [3.12, 3.04, 15.75], [1.625, 1.226, 22.323], [1.66, 1.227, 20.26], [5.124, 7.848, 23.808], [3.376, 3.888, 23.425], [3.334, 0.47, 17.191], [5.127, 1.225, 22.323], [9.63, 8.651, 17.49], [2.867, 7.426, 17.115], [3.628, 2.401, 18.585], [3.374, 2.637, 21.839], [6.259, 10.067, 14.115], [5.113, 0.646, 20.266], [1.629, 5.036, 23.859], [3.375, 0.11, 22.037], [8.625, 6.481, 22.34], [1.625, 2.595, 23.793], [2.014, 9.221, 19.282], [3.414, 3.836, 19.88], [8.626, 10.292, 23.857], [10.376, 5.365, 22.047], [5.906, 9.222, 20.266], [10.374, 9.145, 23.435], [9.367, 7.181, 16.24], [5.384, 7.109, 20.05], [5.125, 2.594, 23.795], [10.368, 2.641, 21.842], [7.675, 4.272, 16.682], [5.126, 5.035, 23.858], [10.477, 5.4, 19.31], [10.366, 7.892, 21.854], [8.623, 7.849, 23.815], [8.525, 1.387, 20.244], [6.874, 2.639, 21.84], [8.822, 6.544, 20.078], [8.625, 1.229, 22.325], [7.01, 3.036, 19.68], [5.128, 6.477, 22.336], [6.877, 3.888, 23.428], [1.393, 6.647, 20.099], [4.483, 9.116, 18.876], [9.845, 2.465, 12.001], [4.664, 2.245, 16.685], [3.376, 9.144, 23.432], [6.877, 5.364, 22.045], [1.627, 10.291, 23.854], [10.37, 2.217, 19.696], [5.124, 10.291, 23.854], [1.623, 7.849, 23.807], [8.627, 5.037, 23.861], [7.142, 6.744, 18.996], [3.291, 0.353, 19.191], [6.876, 9.143, 23.434], [1.215, 3.828, 19.509], [1.626, 6.478, 22.337], [6.876, 0.111, 22.04], [3.373, 7.889, 21.851], [6.981, 4.793, 18.566], [3.584, 9.143, 15.768], [8.8, 2.746, 16.481], [5.819, 8.714, 15.482], [7.414, 8.922, 19.172], [8.074, 0.369, 17.237], [3.526, 5.454, 18.881], [1.534, 4.702, 15.194], [6.299, 6.469, 14.489], [10.312, 9.164, 19.56], [7.887, 0.265, 14.882], [1.138, 1.361, 16.283], [4.368, 2.83, 13.396], [10.259, 0.244, 13.281], [0.393, 2.62, 14.337], [6.023, 4.801, 12.807], [5.13, 0.999, 15.182], [8.147, 2.527, 14.076]]}, "structure_after_r2SCAN": {"cell_angstrom": [10.5, 10.5, 29.0], "elements": "O Si Si Si O O O Si O O O Si Si O Si O Si Si Si O Si O O Si O O O Si Si O O O O O Si O O Si O O Si O O O O Si O O Si O O O O Si O Si O O O Si Si O O Si O O O O O O O O O O O O O O O Hf O O O Hf O O O Hf O O Hf O Hf O O O O Hf O O O Hf O O Hf O O Hf Hf Hf O O O Hf O Hf O O O O O Hf Hf Hf Hf O O O Hf Hf O O Hf O O O Hf Hf Hf O Hf O O O Pr O O O Sr O Sr Sr Pr O Sr Sr O O O O Sr", "tags": "00111100000110111001000110100110001110100111110011010100111110001101111012212111111212121221211121122221122121122121221212122111122212221121222111111111111111111", "positions_angstrom": [[3.377, 3.662, 5.817], [4.443, 4.417, 6.801], [7.215, 6.688, 8.935], [0.313, 1.779, 12.958], [6.205, 8.364, 12.805], [10.159, 8.238, 14.417], [4.053, 10.207, 8.265], [3.452, 9.07, 7.262], [10.32, 10.194, 5.63], [0.429, 7.787, 6.914], [9.6, 4.135, 7.128], [0.542, 9.437, 13.734], [4.392, 10.29, 9.839], [0.727, 4.237, 5.173], [6.527, 4.762, 11.309], [3.065, 0.361, 10.539], [0.596, 7.823, 11.317], [1.226, 7.245, 8.262], [0.24, 4.218, 8.247], [2.896, 4.875, 13.098], [5.361, 7.169, 6.745], [0.87, 9.965, 8.085], [9.397, 2.346, 5.139], [8.63, 9.012, 10.361], [0.787, 1.44, 9.814], [4.699, 8.564, 6.358], [6.516, 1.442, 12.381], [9.644, 3.925, 5.541], [10.428, 0.563, 8.76], [9.498, 8.168, 11.45], [9.378, 10.181, 9.543], [4.219, 6.012, 6.678], [7.773, 5.666, 7.772], [6.551, 6.678, 5.753], [2.126, 1.622, 10.689], [5.428, 3.765, 10.584], [10.014, 3.777, 9.623], [0.819, 9.331, 6.585], [1.786, 1.769, 12.269], [2.749, 7.837, 8.1], [1.814, 3.294, 6.02], [8.216, 7.902, 9.258], [8.036, 4.148, 11.37], [1.262, 8.891, 12.344], [1.574, 10.018, 14.814], [2.858, 6.0, 11.979], [6.019, 4.172, 6.408], [0.948, 5.666, 8.358], [6.917, 0.947, 10.898], [5.614, 0.837, 9.941], [9.992, 1.498, 7.507], [3.434, 5.504, 10.511], [1.41, 1.772, 5.609], [3.985, 4.102, 9.911], [2.364, 9.515, 6.134], [7.235, 5.285, 6.263], [1.265, 6.413, 11.794], [2.939, 2.969, 10.38], [0.815, 7.867, 9.713], [8.989, 3.069, 10.66], [4.705, 8.608, 12.24], [4.112, 3.984, 8.325], [5.928, 7.349, 8.273], [10.37, 1.303, 5.925], [4.237, 9.842, 13.184], [7.996, 1.916, 10.103], [1.483, 3.366, 7.617], [7.495, 9.92, 11.066], [4.689, 8.917, 10.628], [6.732, 6.025, 10.318], [3.776, 7.266, 12.478], [8.346, 4.826, 5.146], [7.463, 6.971, 16.884], [3.248, 5.645, 21.84], [10.247, 0.394, 21.837], [10.226, 1.034, 18.145], [6.746, 8.172, 21.65], [8.486, 5.596, 15.067], [6.302, 2.336, 17.899], [3.123, 7.69, 18.79], [8.99, 4.083, 19.195], [5.17, 4.032, 20.156], [10.391, 6.009, 17.175], [10.248, 4.171, 23.226], [5.976, 4.003, 15.691], [8.496, 2.877, 23.597], [3.077, 3.212, 15.533], [1.497, 1.507, 22.12], [1.544, 1.493, 20.06], [4.996, 8.129, 23.606], [3.248, 4.169, 23.223], [3.29, 0.742, 17.011], [4.999, 1.506, 22.12], [9.539, 8.786, 17.313], [2.992, 7.668, 16.885], [3.508, 2.678, 18.382], [3.246, 2.918, 21.637], [6.347, 10.273, 13.995], [5.0, 0.93, 20.085], [1.501, 5.317, 23.657], [3.247, 0.391, 21.834], [8.497, 6.763, 22.137], [1.496, 2.877, 23.591], [1.942, 9.481, 19.009], [3.282, 4.09, 19.7], [8.498, 10.574, 23.654], [10.248, 5.647, 21.844], [5.822, 9.508, 20.067], [10.246, 9.426, 23.233], [9.347, 7.33, 16.047], [5.262, 7.399, 19.84], [4.997, 2.876, 23.592], [10.24, 2.922, 21.639], [7.647, 4.535, 16.606], [4.998, 5.316, 23.656], [10.384, 5.654, 19.128], [10.238, 8.174, 21.651], [8.494, 8.13, 23.612], [8.395, 1.671, 20.063], [6.746, 2.92, 21.638], [8.72, 6.815, 19.876], [8.497, 1.51, 22.123], [6.873, 3.289, 19.509], [4.999, 6.758, 22.134], [6.749, 4.169, 23.225], [1.262, 6.968, 19.88], [4.409, 9.42, 18.679], [9.768, 2.467, 11.926], [4.613, 2.493, 16.525], [3.247, 9.425, 23.229], [6.749, 5.645, 21.842], [1.498, 10.572, 23.651], [10.235, 2.468, 19.488], [4.996, 10.572, 23.652], [1.494, 8.13, 23.604], [8.499, 5.318, 23.658], [7.039, 7.007, 18.799], [3.194, 0.633, 19.01], [6.747, 9.424, 23.232], [1.092, 4.088, 19.373], [1.497, 6.76, 22.134], [6.748, 0.392, 21.837], [3.245, 8.17, 21.649], [6.82, 5.061, 18.46], [3.696, 9.456, 15.648], [8.739, 2.996, 16.385], [5.968, 8.993, 15.441], [7.327, 9.189, 18.984], [7.964, 0.574, 17.063], [3.384, 5.714, 18.721], [1.44, 4.821, 14.984], [6.152, 6.606, 14.487], [10.247, 9.361, 19.377], [7.949, 0.546, 14.707], [1.06, 1.473, 16.16], [4.314, 2.897, 13.24], [10.253, 0.278, 13.182], [0.296, 2.724, 14.239], [6.05, 4.884, 12.81], [5.18, 1.214, 15.053], [8.071, 2.883, 13.959]]}, "notes_on_the_results": {"known_limit": "Where our DFT code holds a lanthanide's 4f shell in the core, it uses pslibrary's PAW files with an added f projector. That projector was set by agreement with VASP, so a repeat in VASP isn't wholly independent. "}, "run_times": ["melt and quench of 2 cells with the learned potential PET-MAD, 64 runs (161 atoms): 2,069 to 5,123 s each on 4 vCPUs (AMD EPYC, Intel Xeon).", "r²SCAN relaxation in our DFT code, 127 runs (161 atoms): 134 to 1,292 s each on 16 vCPUs (AMD EPYC, Intel Xeon).", "HSE06 single point in our DFT code, 4 runs (161 atoms): 418 to 782 s each on 16 vCPUs (AMD EPYC, Intel Xeon)."]}